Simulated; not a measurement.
{"formula": "CuC4ONH7Cl", "space_group": "C2/m", "property": "infrared spectrum", "method": {"name": "r²SCAN+rVV10, from the harmonic vibrations at Γ and the Born charges, with the response to a field in r²SCAN", "program": "dft", "known_error": "In our tests of r²SCAN on 200 measured infrared and Raman lines of 41 crystals, half of the frequencies were within 1.6% and nine in ten within 7%, soft ones worst, but no intensity was compared with a measurement."}, "notes": ["By symmetry, the optical modes are 25Ag + 20Bg, seen in Raman spectra alone; and 18Au + 24Bu, seen in infrared spectra alone.", "Only a few kinds of bond are examined in naming a mode's motion, so it may also stretch others.", "The lines are at their harmonic, transverse frequencies. Stability away from Γ wasn't calculated. Intensities are areas, averaged over directions and for a mole of the formula as it's written. A relative one has the largest as 100, and is null where symmetry forbids the line. Brackets give the direction of the field that is absorbed. Only the main shares of the kinetic energy are given.", "Harmonic stretches of bonds to H lie several per cent above the real ones.", "The remaining notes are on the crystal's structure and ground state.", "r²SCAN binds monovalent Cu in halides too weakly against divalent Cu and the metal, by 0.3 to 0.5 eV for each Cu atom in our tests against measurement. So it makes the real CuCl, CuBr and CuI unstable, and halides with less Cu too stable.", "r²SCAN+rVV10 puts Cu's and Ag's filled d levels too high, so such a compound's gap is typically 0.6 to 1.1 eV too narrow, and can close."], "caution": "Some of these results are doubtful; see the notes after them.", "values": {"infrared_active_lines": 42, "strongest_line_cm-1": 2073, "its_intensity_km_per_mol": 1260, "total_intensity_km_per_mol": 2124, "highest_polar_longitudinal_frequency_cm-1": 3145, "lines": [{"frequency_cm-1": 35, "symmetry": "Bg", "relative_intensity": null, "raman_active": true, "kinetic_energy": "Cl 30%, Cu 25%, C 24%"}, {"frequency_cm-1": 56, "symmetry": "Bg", "relative_intensity": null, "raman_active": true, "kinetic_energy": "C 30%, Cu 29%, Cl 21%"}, {"frequency_cm-1": 59, "symmetry": "Bu (⊥ b)", "relative_intensity": 0, "raman_active": false, "kinetic_energy": "O 75%", "motion": "shifts CO groups"}, {"frequency_cm-1": 85, "symmetry": "Au (∥ b)", "relative_intensity": 0, "raman_active": false, "kinetic_energy": "O 75%, Cu 15%", "motion": "shifts CO groups"}, {"frequency_cm-1": 86, "symmetry": "Bu (⊥ b)", "relative_intensity": 0, "raman_active": false, "kinetic_energy": "C 38%, Cl 24%, Cu 16%"}, {"frequency_cm-1": 87, "symmetry": "Ag", "relative_intensity": null, "raman_active": true, "kinetic_energy": "O 49%, Cu 29%", "motion": "shifts CO groups"}, {"frequency_cm-1": 87, "symmetry": "Bg", "relative_intensity": null, "raman_active": true, "kinetic_energy": "O 64%, Cl 16%", "motion": "shifts CO groups"}, {"frequency_cm-1": 104, "symmetry": "Ag", "relative_intensity": null, "raman_active": true, "kinetic_energy": "O 48%, Cu 32%, C 16%"}, {"frequency_cm-1": 120, "symmetry": "Ag", "relative_intensity": null, "raman_active": true, "kinetic_energy": "Cu 74%"}, {"frequency_cm-1": 131, "symmetry": "Au (∥ b)", "relative_intensity": 0, "raman_active": false, "kinetic_energy": "C 49%, Cu 17%", "motion": "shifts C₆H₁₄N₂ groups"}, {"frequency_cm-1": 140, "symmetry": "Bu (⊥ b)", "relative_intensity": 1, "raman_active": false, "kinetic_energy": "Cl 58%, Cu 21%"}, {"frequency_cm-1": 142, "symmetry": "Bg", "relative_intensity": null, "raman_active": true, "kinetic_energy": "Cl 53%, C 25%"}, {"frequency_cm-1": 167, "symmetry": "Bg", "relative_intensity": null, "raman_active": true, "kinetic_energy": "Cl 69%, Cu 17%"}, {"frequency_cm-1": 199, "symmetry": "Bu (⊥ b)", "relative_intensity": 4, "raman_active": false, "kinetic_energy": "Cl 49%, Cu 39%"}, {"frequency_cm-1": 203, "symmetry": "Bg", "relative_intensity": null, "raman_active": true, "kinetic_energy": "C 56%, H 30%", "motion": "turns C₆H₁₄N₂ groups"}, {"frequency_cm-1": 206, "symmetry": "Au (∥ b)", "relative_intensity": 3, "raman_active": false, "kinetic_energy": "Cl 67%, Cu 30%"}, {"frequency_cm-1": 210, "symmetry": "Ag", "relative_intensity": null, "raman_active": true, "kinetic_energy": "C 36%, Cl 21%, Cu 21%", "motion": "turns C₆H₁₄N₂ groups"}, {"frequency_cm-1": 224, "symmetry": "Bu (⊥ b)", "relative_intensity": 0, "raman_active": false, "kinetic_energy": "C 47%, Cl 17%"}, {"frequency_cm-1": 255, "symmetry": "Bu (⊥ b)", "relative_intensity": 0, "raman_active": false, "kinetic_energy": "C 57%, H 24%", "motion": "bends C₆H₁₄N₂ groups"}, {"frequency_cm-1": 255, "symmetry": "Ag", "relative_intensity": null, "raman_active": true, "kinetic_energy": "Cl 56%, C 20%"}, {"frequency_cm-1": 273, "symmetry": "Au (∥ b)", "relative_intensity": 0, "raman_active": false, "kinetic_energy": "H 81%, C 18%", "motion": "bends C₆H₁₄N₂ groups"}, {"frequency_cm-1": 305, "symmetry": "Bg", "relative_intensity": null, "raman_active": true, "kinetic_energy": "H 94%", "motion": "bends C₆H₁₄N₂ groups"}, {"frequency_cm-1": 311, "symmetry": "Au (∥ b)", "relative_intensity": 0, "raman_active": false, "kinetic_energy": "H 60%, C 38%", "motion": "bends C₆H₁₄N₂ groups"}, {"frequency_cm-1": 335, "symmetry": "Ag", "relative_intensity": null, "raman_active": true, "kinetic_energy": "C 49%, H 42%", "motion": "bends C₆H₁₄N₂ groups"}, {"frequency_cm-1": 336, "symmetry": "Au (∥ b)", "relative_intensity": 0, "raman_active": false, "kinetic_energy": "C 61%, H 26%", "motion": "bends C₆H₁₄N₂ groups"}, {"frequency_cm-1": 349, "symmetry": "Bg", "relative_intensity": null, "raman_active": true, "kinetic_energy": "C 78%", "motion": "turns CO groups"}, {"frequency_cm-1": 360, "symmetry": "Au (∥ b)", "relative_intensity": 0, "raman_active": false, "kinetic_energy": "C 66%, H 19%"}, {"frequency_cm-1": 362, "symmetry": "Ag", "relative_intensity": null, "raman_active": true, "kinetic_energy": "C 79%", "motion": "turns CO groups"}, {"frequency_cm-1": 363, "symmetry": "Bu (⊥ b)", "relative_intensity": 0, "raman_active": false, "kinetic_energy": "C 84%", "motion": "turns CO groups"}, {"frequency_cm-1": 403, "symmetry": "Bg", "relative_intensity": null, "raman_active": true, "kinetic_energy": "C 45%, H 32%, N 22%", "motion": "bends C₆H₁₄N₂ groups"}, {"frequency_cm-1": 424, "symmetry": "Ag", "relative_intensity": null, "raman_active": true, "kinetic_energy": "C 53%, N 34%", "motion": "bends C₆H₁₄N₂ groups"}, {"frequency_cm-1": 456, "symmetry": "Bu (⊥ b)", "relative_intensity": 2, "raman_active": false, "kinetic_energy": "H 43%, N 26%, C 19%", "motion": "bends C₆H₁₄N₂ groups"}, {"frequency_cm-1": 477, "symmetry": "Ag", "relative_intensity": null, "raman_active": true, "kinetic_energy": "O 39%, C 28%, Cu 26%", "motion": "shifts CO groups"}, {"frequency_cm-1": 481, "symmetry": "Bu (⊥ b)", "relative_intensity": 0, "raman_active": false, "kinetic_energy": "O 34%, Cu 27%, C 25%"}, {"frequency_cm-1": 496, "symmetry": "Ag", "relative_intensity": null, "raman_active": true, "kinetic_energy": "H 34%, N 29%, C 29%", "motion": "bends C₆H₁₄N₂ groups"}, {"frequency_cm-1": 526, "symmetry": "Bg", "relative_intensity": null, "raman_active": true, "kinetic_energy": "C 69%, H 30%", "motion": "bends C₆H₁₄N₂ groups"}, {"frequency_cm-1": 640, "symmetry": "Bu (⊥ b)", "relative_intensity": 0, "raman_active": false, "kinetic_energy": "C 56%, H 37%", "motion": "bends C₆H₁₄N₂ groups"}, {"frequency_cm-1": 792, "symmetry": "Ag", "relative_intensity": null, "raman_active": true, "kinetic_energy": "C 60%, H 22%, N 17%", "motion": "stretches C–N symmetrically"}, {"frequency_cm-1": 830, "symmetry": "Bu (⊥ b)", "relative_intensity": 4, "raman_active": false, "kinetic_energy": "C 38%, H 35%, N 27%", "motion": "stretches C–N symmetrically"}, {"frequency_cm-1": 838, "symmetry": "Bg", "relative_intensity": null, "raman_active": true, "kinetic_energy": "H 60%, C 30%", "motion": "bends C₆H₁₄N₂ groups"}, {"frequency_cm-1": 922, "symmetry": "Au (∥ b)", "relative_intensity": 0, "raman_active": false, "kinetic_energy": "H 40%, C 36%, N 24%"}, {"frequency_cm-1": 1003, "symmetry": "Bu (⊥ b)", "relative_intensity": 4, "raman_active": false, "kinetic_energy": "C 56%, H 34%", "motion": "bends C₆H₁₄N₂ groups"}, {"frequency_cm-1": 1036, "symmetry": "Ag", "relative_intensity": null, "raman_active": true, "kinetic_energy": "C 57%, H 24%, N 19%"}, {"frequency_cm-1": 1042, "symmetry": "Bg", "relative_intensity": null, "raman_active": true, "kinetic_energy": "H 52%, C 34%", "motion": "bends C₆H₁₄N₂ groups"}, {"frequency_cm-1": 1047, "symmetry": "Au (∥ b)", "relative_intensity": 0, "raman_active": false, "kinetic_energy": "H 56%, C 43%", "motion": "bends C₆H₁₄N₂ groups"}, {"frequency_cm-1": 1080, "symmetry": "Ag", "relative_intensity": null, "raman_active": true, "kinetic_energy": "H 54%, C 35%", "motion": "bends C₆H₁₄N₂ groups"}, {"frequency_cm-1": 1101, "symmetry": "Ag", "relative_intensity": null, "raman_active": true, "kinetic_energy": "H 39%, C 31%, N 30%"}, {"frequency_cm-1": 1111, "symmetry": "Au (∥ b)", "relative_intensity": 0, "raman_active": false, "kinetic_energy": "C 49%, H 45%", "motion": "bends C₆H₁₄N₂ groups"}, {"frequency_cm-1": 1133, "symmetry": "Bu (⊥ b)", "relative_intensity": 3, "raman_active": false, "kinetic_energy": "H 39%, N 38%, C 23%", "motion": "bends C₆H₁₄N₂ groups"}, {"frequency_cm-1": 1162, "symmetry": "Bu (⊥ b)", "relative_intensity": 0, "raman_active": false, "kinetic_energy": "H 50%, C 29%, N 21%", "motion": "bends C₆H₁₄N₂ groups"}, {"frequency_cm-1": 1177, "symmetry": "Au (∥ b)", "relative_intensity": 0, "raman_active": false, "kinetic_energy": "H 55%, C 31%", "motion": "bends C₆H₁₄N₂ groups"}, {"frequency_cm-1": 1207, "symmetry": "Ag", "relative_intensity": null, "raman_active": true, "kinetic_energy": "H 54%, C 30%, N 15%", "motion": "bends C₆H₁₄N₂ groups"}, {"frequency_cm-1": 1231, "symmetry": "Bg", "relative_intensity": null, "raman_active": true, "kinetic_energy": "H 95%", "motion": "bends C₆H₁₄N₂ groups"}, {"frequency_cm-1": 1258, "symmetry": "Bg", "relative_intensity": null, "raman_active": true, "kinetic_energy": "H 36%, C 34%, N 31%"}, {"frequency_cm-1": 1307, "symmetry": "Au (∥ b)", "relative_intensity": 2, "raman_active": false, "kinetic_energy": "H 73%", "motion": "bends C₆H₁₄N₂ groups"}, {"frequency_cm-1": 1319, "symmetry": "Bu (⊥ b)", "relative_intensity": 0, "raman_active": false, "kinetic_energy": "H 75%, N 16%", "motion": "bends C₆H₁₄N₂ groups"}, {"frequency_cm-1": 1330, "symmetry": "Ag", "relative_intensity": null, "raman_active": true, "kinetic_energy": "H 80%", "motion": "bends C₆H₁₄N₂ groups"}, {"frequency_cm-1": 1361, "symmetry": "Bg", "relative_intensity": null, "raman_active": true, "kinetic_energy": "H 78%, C 19%", "motion": "bends C₆H₁₄N₂ groups"}, {"frequency_cm-1": 1388, "symmetry": "Bu (⊥ b)", "relative_intensity": 1, "raman_active": false, "kinetic_energy": "H 76%, C 23%", "motion": "bends C₆H₁₄N₂ groups"}, {"frequency_cm-1": 1392, "symmetry": "Au (∥ b)", "relative_intensity": 0, "raman_active": false, "kinetic_energy": "H 67%, C 29%", "motion": "bends C₆H₁₄N₂ groups"}, {"frequency_cm-1": 1407, "symmetry": "Ag", "relative_intensity": null, "raman_active": true, "kinetic_energy": "H 68%, C 29%", "motion": "bends C₆H₁₄N₂ groups"}, {"frequency_cm-1": 1445, "symmetry": "Bu (⊥ b)", "relative_intensity": 0, "raman_active": false, "kinetic_energy": "H 84%", "motion": "bends C₆H₁₄N₂ groups"}, {"frequency_cm-1": 1449, "symmetry": "Ag", "relative_intensity": null, "raman_active": true, "kinetic_energy": "H 79%, C 19%", "motion": "bends C₆H₁₄N₂ groups"}, {"frequency_cm-1": 1458, "symmetry": "Bg", "relative_intensity": null, "raman_active": true, "kinetic_energy": "H 94%", "motion": "bends C₆H₁₄N₂ groups"}, {"frequency_cm-1": 1467, "symmetry": "Au (∥ b)", "relative_intensity": 0, "raman_active": false, "kinetic_energy": "H 92%", "motion": "bends C₆H₁₄N₂ groups"}, {"frequency_cm-1": 1469, "symmetry": "Bu (⊥ b)", "relative_intensity": 3, "raman_active": false, "kinetic_energy": "H 94%", "motion": "bends C₆H₁₄N₂ groups"}, {"frequency_cm-1": 1475, "symmetry": "Bg", "relative_intensity": null, "raman_active": true, "kinetic_energy": "H 94%", "motion": "bends C₆H₁₄N₂ groups"}, {"frequency_cm-1": 1481, "symmetry": "Au (∥ b)", "relative_intensity": 7, "raman_active": false, "kinetic_energy": "H 96%", "motion": "bends C₆H₁₄N₂ groups"}, {"frequency_cm-1": 1484, "symmetry": "Ag", "relative_intensity": null, "raman_active": true, "kinetic_energy": "H 93%", "motion": "bends C₆H₁₄N₂ groups"}, {"frequency_cm-1": 1488, "symmetry": "Bu (⊥ b)", "relative_intensity": 8, "raman_active": false, "kinetic_energy": "H 94%", "motion": "bends C₆H₁₄N₂ groups"}, {"frequency_cm-1": 1497, "symmetry": "Ag", "relative_intensity": null, "raman_active": true, "kinetic_energy": "H 94%", "motion": "bends C₆H₁₄N₂ groups"}, {"frequency_cm-1": 2073, "symmetry": "Bu (⊥ b)", "relative_intensity": 100, "raman_active": false, "kinetic_energy": "C 60%, O 40%", "motion": "stretches C–O"}, {"frequency_cm-1": 2085, "symmetry": "Ag", "relative_intensity": null, "raman_active": true, "kinetic_energy": "C 60%, O 40%", "motion": "stretches C–O"}, {"frequency_cm-1": 2966, "symmetry": "Au (∥ b)", "relative_intensity": 1, "raman_active": false, "kinetic_energy": "H 94%", "motion": "stretches C–H"}, {"frequency_cm-1": 2971, "symmetry": "Ag", "relative_intensity": null, "raman_active": true, "kinetic_energy": "H 94%", "motion": "stretches C–H"}, {"frequency_cm-1": 2977, "symmetry": "Bg", "relative_intensity": null, "raman_active": true, "kinetic_energy": "H 94%", "motion": "stretches C–H"}, {"frequency_cm-1": 2981, "symmetry": "Bu (⊥ b)", "relative_intensity": 10, "raman_active": false, "kinetic_energy": "H 94%", "motion": "stretches C–H"}, {"frequency_cm-1": 3017, "symmetry": "Ag", "relative_intensity": null, "raman_active": true, "kinetic_energy": "H 97%", "motion": "stretches C–H"}, {"frequency_cm-1": 3018, "symmetry": "Bu (⊥ b)", "relative_intensity": 4, "raman_active": false, "kinetic_energy": "H 97%", "motion": "stretches C–H"}, {"frequency_cm-1": 3092, "symmetry": "Bg", "relative_intensity": null, "raman_active": true, "kinetic_energy": "H 92%", "motion": "stretches C–H"}, {"frequency_cm-1": 3092, "symmetry": "Bu (⊥ b)", "relative_intensity": 0, "raman_active": false, "kinetic_energy": "H 91%", "motion": "stretches C–H"}, {"frequency_cm-1": 3093, "symmetry": "Au (∥ b)", "relative_intensity": 0, "raman_active": false, "kinetic_energy": "H 92%", "motion": "stretches C–H"}, {"frequency_cm-1": 3093, "symmetry": "Ag", "relative_intensity": null, "raman_active": true, "kinetic_energy": "H 92%", "motion": "stretches C–H"}, {"frequency_cm-1": 3111, "symmetry": "Bu (⊥ b)", "relative_intensity": 1, "raman_active": false, "kinetic_energy": "H 91%", "motion": "stretches C–H antisymmetrically"}, {"frequency_cm-1": 3112, "symmetry": "Ag", "relative_intensity": null, "raman_active": true, "kinetic_energy": "H 91%", "motion": "stretches C–H antisymmetrically"}, {"frequency_cm-1": 3145, "symmetry": "Au (∥ b)", "relative_intensity": 1, "raman_active": false, "kinetic_energy": "H 91%", "motion": "stretches C–H antisymmetrically"}, {"frequency_cm-1": 3145, "symmetry": "Bg", "relative_intensity": null, "raman_active": true, "kinetic_energy": "H 91%", "motion": "stretches C–H antisymmetrically"}]}, "structure": {"cell": {"a": 11.494, "b": 8.53, "c": 8.085, "beta": 130.55}, "sites": [["N", "4i", 0.0831, 0, 0.7338], ["H", "4i", 0.3261, 0, 0.9474], ["H", "8j", 0.0718, 0.2435, 0.6993], ["H", "8j", 0.1738, 0.1485, 0.6328], ["H", "8j", 0.2432, 0.104, 0.0403], ["Cu", "4i", 0.0883, 0, 0.2454], ["C", "4i", 0.2342, 0, 0.9545], ["C", "4i", 0.2898, 0, 0.4607], ["C", "8j", 0.0719, 0.1414, 0.6182], ["O", "4i", 0.4201, 0, 0.5943], ["Cl", "4g", 0, 0.2106, 0]], "relaxed_in": "r²SCAN+rVV10", "starting_structure": "a measured one from the Crystallography Open Database"}, "ground_state": {"method": "r²SCAN+rVV10", "program": "dft", "energy_above_hull_meV_per_atom": 221, "magnetic_order": "none"}, "notes_on_the_results": {"notes": ["The Born charges, as means over directions and each element's atoms, are −0.79 for N, 0.02 for H, 0.65 for Cu, 0.47 for C, −0.90 for O and −0.95 for Cl. A line's dipole needn't follow from the mean Born charges, since their principal values run from −0.17 to 1.20 for Cu, from −0.15 to 3.27 for C, from −2.58 to 0.02 for O and from −1.14 to −0.62 for Cl.", "The lowest vibration at Γ, at 35 cm⁻¹, is too near zero to tell whether the crystal would distort.", "The remaining notes are on the crystal's structure and ground state.", "Its volume ends 5% smaller than in the measured structure from which it began. The calculation leaves out thermal and zero-point expansion."]}, "run_times": {"this_property": ["r²SCAN+rVV10 finite-difference Γ-point phonons with their ground state (30 atoms, 60 k-points): 3.5 min on 16 vCPUs (AMD EPYC).", "r²SCAN DFPT permittivity and Born charges with their ground state (30 atoms, 60 k-points, further k-points of its own for the field's response): 17 s on 16 vCPUs (AMD EPYC).", "Together these used 61 vCPU-minutes."]}}